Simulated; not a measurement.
{"formula": "KIrIn3", "space_group": "Pm-3m", "property": "orbital make-up of the electronic states", "method": {"name": "r²SCAN, with Löwdin's projections of the states", "program": "our DFT code", "known_error": "In our tests on 61 crystals, our DFT code and VASP agreed within 0.05 eV on a centre and 1 point on a share nine times in ten, but another choice of orbitals often changes a share by 10 to 60% of itself, and typically moves a centre by 0.1 eV, or by 0.3 for an early metal's d and 0.7 for a metal's p."}, "notes": ["Our DFT code projects the states on free atoms' orbitals, made orthogonal by Löwdin's method, and our own script averages over energy, so counts and shares are approximate.", "A shell's centre is the mean energy of the middle 80% of its filled states, over all its element's atoms, and its marks are the means around their 10% and 90% points. Its count includes its share of the bonds, so a formally empty shell has one too.", "Energies are from the Fermi level, and states are counted down to −12 eV, or −17 for K 3p, In 5s and In 5p. A shell may have gaps between its marks, so its centre is a mean and needn't be a level. Weight in a distant band can pull a mark far out, and the centre too.", "Densities of states are of both spins, and are converged to about 5%, except beside narrow peaks and in dips. Those at the Fermi level are averaged over about 0.1 eV, so beside a steep edge they take in its tail.", "The empty d shell of K isn't projected on, though those of Ca, Sr and Ba are. So the other atoms' figures take in part of that weight, and can read up to about a fifth higher than they would beside one of those three.", "The rest of the states lies in shells that aren't named, such as most elements' outer s, or in no orbital, as between the atoms. Most metals' empty p shells aren't projected on, so their neighbours' counts and shares take in part of that weight.", "These states are calculated without spin–orbit coupling, which would split In 5p and Ir 5d."], "values": {"filled_shells": {"K 3p": {"electrons_per_atom": 6.0, "centre_eV": -16.05, "lower_mark_eV": -16.1, "upper_mark_eV": -15.9}, "Ir 5d": {"electrons_per_atom": 8.1, "centre_eV": -3.39, "lower_mark_eV": -4.9, "upper_mark_eV": -2.0}, "In 5s": {"electrons_per_atom": 1.3, "centre_eV": -6.05, "lower_mark_eV": -8.2, "upper_mark_eV": -3.9}, "In 5p": {"electrons_per_atom": 1.9, "centre_eV": -3.22, "lower_mark_eV": -6.9, "upper_mark_eV": -0.7}}, "states_at_the_fermi_level_per_eV_per_atom": 0.6, "mean_states_per_eV_per_atom_in_ranges_from_the_fermi_level": {"−1.5 to 0 eV": 0.23, "−0.3 to 0 eV": 0.49, "0 to 0.3 eV": 0.65, "0 to 1.5 eV": 0.6}, "shares_at_the_fermi_level_percent": {"In 5p": 61, "Ir 5d": 29, "In 5s": 3, "the rest": 6}, "states_at_the_fermi_level_per_eV_per_atom_of_its_element": {"Ir 5d": 0.88, "In 5s": 0.029, "In 5p": 0.62}}, "structure": {"cell": {"a": 5.206}, "sites": [["K", "1a", 0, 0, 0], ["Ir", "1b", 0.5, 0.5, 0.5], ["In", "3c", 0, 0.5, 0.5]], "relaxed_in": "r²SCAN", "starting_structure": "a calculated one from the Open Quantum Materials Database"}, "ground_state": {"method": "r²SCAN", "program": "our DFT code", "energy_above_hull_meV_per_atom": 0, "magnetic_order": "none"}, "notes_on_the_results": {"notes": ["Within 1.5 eV of the Fermi level the density of states, per eV and atom and averaged over about 0.1 eV, is highest (0.81) at +0.95 eV. Within 1.5 eV of the Fermi level it is lowest (0.086) at −0.75 eV."]}, "run_times": {"this_property": ["Our DFT code, r²SCAN single point with density of states (5 atoms, 7×7×7 k-mesh, 13×13×13 k-mesh for the density of states): 27 s on 4 vCPUs (Intel Xeon)."]}}